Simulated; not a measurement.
{"fragment": "SiI4", "formula": "SiI4", "face": "C49-TiSi₂(021)", "about": "Part of a network of reactions for the thermal atomic layer deposition of TiSi2 on itself. The slab was cut from the crystal at rev-vdW-DF2's lattice (a = 3.537, b = 13.585, c = 3.572 Å), and is 8.6 Å thick, with its lowest 56% of atoms held and Si outermost. In rev-vdW-DF2 it had the lowest surface energy, by only 0.1%, of 34 endings of 9 low-index faces that aren't polar, each in its smallest cell, at chemical potentials midway between those of the film's equilibria with its two neighbouring solids. In rev-vdW-DF2's tests of this slab with Cl, CO and an adatom, a finer k-mesh than the energies' moved an energy of adsorption by up to 0.010 eV (0.7%), a wider cell (where the site was the same) by 0.01 eV (0.8%), and more held layers by 0.04 eV (3.3%), where the percentages are of those energies' mean size. By rev-vdW-DF2's static energies this ending would take up more Si even at the film's Si-poor limit, so a lone fragment here binds to a face that would probably be partly covered. The solid TiSi2 of a cycle's reactions is the usual form, against which this one's static energy is -0.015 eV an atom in rev-vdW-DF2. The film is taken to be this form of the crystal, though it may grow in another, or be amorphous.", "method": "Plane-wave PAW DFT. rev-vdW-DF2 made the structures and vibrations, from starts that learned potentials proposed, and r²SCAN+rVV10, optB88-vdW and RPBE are single points on those structures. optB88-vdW is close kin to rev-vdW-DF2, so their agreement shows little, and RPBE has no dispersion, so it binds large fragments too weakly. A star marks what is adsorbed. Each fragment is alone in its cell on a clean face, where a film that grows is crowded and rough. Energies are electronic, with no zero-point energy unless they say so. The slab is Ti30Si60, with its lowest 50 atoms held, in a cell of 1.36 nm² by 27.5 Å, with a dipole correction. Its k-mesh is 2×2 shifted for structures and 3×3 for energies, which are extrapolated from a Gaussian smearing of 0.2 eV. Each energy had a search for lower electronic states. rev-vdW-DF2's also tested for a magnet, and the other methods have spin only where it found one. Free molecules and solids were relaxed in rev-vdW-DF2 too, in cells and meshes of their own, and each method has one cutoff for them and the slab. Atoms count as bonded within 1.22 times the sum of their covalent radii plus 0.1 Å, and hollows of different stacking aren't told apart. Wavenumbers are with the slab held still, so by the reduced mass the stretch of a bond to one of its atoms is too low, by up to about half where that atom is much the lighter.", "search": "The learned potential PET-MAD relaxed 112 starts, which were made by bringing the free molecule down onto the face, so a form that lies behind a barrier isn't among them. It then tried 96 changes to the lowest. Another learned potential relaxed 144 more starts. DFT relaxed 5 of the proposed structures.", "known_errors": ["Against 9 binding energies of H, O and small molecules on Ru, Rh and Ir, derived from measurements, the mean absolute error was 0.33 eV (29% of the mean size) in rev-vdW-DF2, 0.49 (43%) in r²SCAN+rVV10, 0.33 (29%) in optB88-vdW and 0.29 (25%) in RPBE. In rev-vdW-DF2, all of them were too strong. RPBE's error is mostly that of NH₃ and two alkanes, which it binds too weakly or not at all. In rev-vdW-DF2, 7 differences between them of over 0.2 eV (0.61 on average) were 25% off, and 100% had the right sign. So rev-vdW-DF2 missed our pass mark (0.2 eV and 25%, with differences under 50% off and 85% right in sign). Trends between faces are barely tested. No measured case had a halogen, a precursor or a large ligand, or was on Mo or a compound.", "A random 75 early fragments were searched again, about three times as hard and from another seed. In rev-vdW-DF2 that found a state over 0.1 eV lower (3% of a mean formation energy) in 6 of them, by at most 0.8 eV. The larger ones among them had had about 50 to 65 starts on PET-MAD, where later ones have 112."], "first_starts_that_became_something_else_on_PET-MAD": {"SiI3* + I*": 20}, "adsorption_energy_eV": {"reaction": "SiI4(g) → SiI4*", "rev-vdW-DF2": -0.64, "r²SCAN+rVV10": -0.61, "optB88-vdW": -0.77, "RPBE": 0.29, "range": "1.06 eV, 184% of their mean size (0.16 eV without RPBE)", "signs": "differ, but only by RPBE's"}, "formation_energy_eV": {"reaction": "4 HI(g) + SiH4(g) → SiI4* + 4 H2(g)", "rev-vdW-DF2": -3.31, "r²SCAN+rVV10": -3.36, "optB88-vdW": -3.5, "RPBE": -2.03, "range": "1.47 eV, 48% of their mean size (0.19 eV without RPBE)", "signs": "agree"}, "desorption": {"about": "Whole, by detailed balance with an ideal gas, assuming that every collision sticks with no barrier, on 15 sites a nm². It may react sooner. The adsorbate's atoms vibrate harmonically on a rigid slab, with imaginary modes and those under 50 cm⁻¹ raised to that, which understates the entropy of what is loosely bound.", "°C": [200, 300, 400], "rev-vdW-DF2_zero_point_change_on_adsorbing_eV": 0.01, "free_energy_of_adsorption_at_10_Pa_eV": {"rev-vdW-DF2": [0.69, 0.95, 1.21], "r²SCAN+rVV10": [0.72, 0.99, 1.24], "optB88-vdW": [0.56, 0.83, 1.08]}, "log10_rate_constant_per_s": {"rev-vdW-DF2": [10.9, 11.9, 12.5], "r²SCAN+rVV10": [11.2, 12.2, 12.8], "optB88-vdW": [9.5, 10.8, 11.6], "range": [1.7, 1.4, 1.2]}, "unbound_at_this_structure_or_too_weakly_bound_for_a_rate_in": ["RPBE"]}, "in_rev-vdW-DF2": {"bonded": "no bond to the slab", "bonds_to_the_slab_Å": "none, and the nearest contact is 3.52 Å", "own_bonds_Å": {"I1–Si2": 2.46, "Si2–I3": 2.48, "Si2–I4": 2.48, "Si2–I5": 2.48}, "bader_charge_e": -0.03, "bader_charges_e": {"I1": -0.41, "Si2": 1.51, "I3": -0.37, "I4": -0.37, "I5": -0.39}, "work_function_eV": {"clean": 4.95, "with_it": 4.79}, "largest_move_of_a_slab_atom_Å": 0.04, "wavenumbers_cm-1": "5 8 10 14 22 24 53 56 81 82 86 143 357 360 386", "structure_Å": "I1 0.00 0.00 6.39; Si2 -0.25 -0.29 3.96; I3 1.91 -0.88 2.90; I4 -1.15 1.75 2.90; I5 -1.84 -2.14 3.52"}, "doubts": ["Some of these results are doubtful; see the notes after them."], "notes_on_the_results": {"doubts": ["In DFT 2 of its 5 starts didn't stay whole, and the lowest of those became SiI3* + I*, so this minimum may be a high and short-lived one, whose energy is no guide to how strongly the face binds it."]}, "run_times": ["a search for a fragment's poses with the learned potential PET-MAD (95 atoms): 788 s on 16 vCPUs (AMD EPYC).", "relaxations with a learned potential, and not DFT (95 atoms): 16 s on one shared H100.", "rev-vdW-DF2 relaxation of a slab, 6 runs (90 to 95 atoms): 52 to 556 s each on 16 vCPUs (AMD EPYC, Intel Xeon).", "rev-vdW-DF2 single point on a slab, with a search for lower electronic states, 3 runs (90 to 95 atoms): 22 to 345 s each on 16 vCPUs (AMD EPYC).", "r²SCAN+rVV10 single point on a slab, with a search for lower electronic states, 2 runs (90 to 95 atoms): 124 to 147 s each on 16 vCPUs (AMD EPYC).", "optB88-vdW single point on a slab, with a search for lower electronic states, 2 runs (90 to 95 atoms): 68 to 78 s each on 16 vCPUs (Intel Xeon).", "RPBE single point on a slab, with a search for lower electronic states, 2 runs (90 to 95 atoms): 38 to 49 s each on 16 vCPUs (AMD EPYC).", "rev-vdW-DF2 force constants of an adsorbate by finite differences in the DFT code (95 atoms): 651 s on 16 vCPUs (Intel Xeon)."]}